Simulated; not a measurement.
{"formula": "La2Ni4BiSb3", "space_group": "P-4m2", "property": "relaxed structure and formation energy", "method": {"name": "r²SCAN", "program": "our DFT code", "known_error": "On compounds other than oxides and halides in our tests, it missed measured formation enthalpies by 0.06 eV per atom and volumes by 1.6% on average. Its competing phases and elements may have used any of our builds. Put on one zero, their energies agreed within 0.13 meV per atom in nine of ten, but about one magnetic run in fifty ended in another state."}, "notes": ["A learned potential took the relaxation's first steps, and DFT finished it. No distortion of lower symmetry was looked for, except any that an order of spins or orbitals brings, so the crystal may be unstable against one.", "The values with spin–orbit coupling rest on a further run, with no atom moved. All the others leave it out. In our tests on six compounds, our DFT code and VASP differed by 0.01 eV per atom on average in the coupling's effect on the formation energy.", "The hull is built from a list of measured and predicted phases of these elements, in the same method. Most of those were relaxed by a learned potential and then loosely by DFT, which in a few left the potential's cell as it was.", "In our tests the cohesive energies of 22 transition metals missed by 0.4 eV per atom on average, and a compound carries its elements' errors in proportion.", "Without spin–orbit coupling, which lowers free atoms of Tl, Pb, Bi and Po, the cohesive energy is too high.", "The states at the Fermi level are averaged over about 0.1 eV.", "A label such as Ni1 counts that element's sites, in the structure's order.", "Our list of phases has no other structure of this formula, so none was compared."], "values": {"formation_energy_eV_per_atom": -0.667, "energy_above_hull_meV_per_atom": 21, "cohesive_energy_eV_per_atom": 4.31, "band_gap_eV": 0.0, "states_at_fermi_level_per_eV_per_atom": 0.46, "unenhanced_sommerfeld_coefficient_mJ_per_K2_per_mol_of_atoms": 1.08, "density_g_per_cm3": 8.72, "volume_Å3_per_atom": 20.71, "magnetic_order": "none", "formation_energy_with_spin_orbit_eV_per_atom": -0.654, "band_gap_with_spin_orbit_eV": 0.0, "states_at_fermi_level_with_spin_orbit_per_eV_per_atom": 0.46, "dimensions_of_bonding": 3, "is_polar": false, "nearest_neighbours_Å": {"Ni–Sb": 2.51, "Ni–Bi": 2.6, "La–Ni": 3.26}, "neighbours": {"La": "8 Ni (4 at 3.26 and 4 at 3.50 Å), 7 Sb (4 at 3.39, 2 at 3.52 and 1 at 3.59 Å) and 2 Bi at 3.52 Å", "Ni1 and Ni2": "4 Sb at 2.59 Å, 4 Ni at 3.21 Å and 4 La at 3.26 Å", "Ni3": "3 Sb (1 at 2.51 and 2 at 2.60 Å), 2 Bi at 2.60 Å and 4 La at 3.50 Å", "Bi": "4 Ni at 2.60 Å, 4 Sb at 3.21 Å and 4 La at 3.52 Å [distorted cuboctahedron]", "Sb1": "4 Ni at 2.60 Å, 4 Bi at 3.21 Å and 4 La at 3.52 Å [distorted cuboctahedron]", "Sb2": "5 Ni (1 at 2.51 and 4 at 2.59 Å) and 5 La (4 at 3.39 and 1 at 3.59 Å)"}, "lowest_mixture_of_other_formulas": [{"formula": "LaNi2Sb2", "space_group": "P4/nmm", "share_of_atoms": 0.75, "formation_energy_eV_per_atom": -0.742, "structure_is_by_analogy": true}, {"formula": "LaBi", "space_group": "Fm-3m", "share_of_atoms": 0.1, "formation_energy_eV_per_atom": -1.312, "structure_is_from": "the Materials Project"}, {"formula": "Ni", "share_of_atoms": 0.1}, {"formula": "Bi", "share_of_atoms": 0.05}], "energy_above_that_mixture_meV_per_atom": 21}, "structure": {"cell": {"a": 4.535, "c": 10.071}, "sites": [["La", "2g", 0, 0.5, 0.2325], ["Ni", "1a", 0, 0, 0], ["Ni", "1b", 0.5, 0.5, 0], ["Ni", "2g", 0, 0.5, 0.6269], ["Bi", "1c", 0.5, 0.5, 0.5], ["Sb", "1d", 0, 0, 0.5], ["Sb", "2g", 0, 0.5, 0.8764]], "relaxed_in": "r²SCAN", "before_relaxation": {"source": "a calculated one from the Alexandria database", "space_group": "P-4m2", "cell": {"a": 4.554, "c": 10.148}, "sites": [["La", "2g", 0, 0.5, 0.2322], ["Ni", "1a", 0, 0, 0], ["Ni", "1b", 0.5, 0.5, 0], ["Ni", "2g", 0, 0.5, 0.6288], ["Bi", "1c", 0.5, 0.5, 0.5], ["Sb", "1d", 0, 0, 0.5], ["Sb", "2g", 0, 0.5, 0.8764]]}}, "notes_on_the_results": {"notes": ["The formation energy is relative to double hcp La, ferromagnetic fcc Ni, rhombohedral Bi and rhombohedral Sb.", "No lower state came from starting with parallel spins."]}, "run_times": {"relaxation_and_ground_state": ["The learned potential PET-OMat, first guess at the structure, which DFT may not use (10 atoms): 8 s on 4 vCPUs (AMD EPYC).", "Our DFT code, r²SCAN single point, 5 runs (10 atoms): from 13 s (192 k-points, light settings) to 28 s (432 k-points) on 4 vCPUs (AMD EPYC), summing to 1.9 min.", "Our DFT code, r²SCAN relaxation, 2 runs (10 atoms): 13 s (192 k-points, 5 steps) and 15 s (432 k-points, 3 steps) on 16 vCPUs (AMD EPYC).", "Our DFT code, r²SCAN single point with band energies (10 atoms, 216 k-points, bands at 121 k-points): 13 s on 16 vCPUs (AMD EPYC).", "Our DFT code, r²SCAN single point with density of states (10 atoms, 147 k-points, 1,176-point k-mesh for the density of states): 19 s on 16 vCPUs (AMD EPYC).", "Our DFT code, r²SCAN+SOC single point with density of states (10 atoms, 147 k-points, 1,176-point k-mesh for the density of states): 48 s on 16 vCPUs (AMD EPYC).", "Together these used 37 vCPU-minutes."]}}